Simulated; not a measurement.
{"formula": "LuSb2O4Cl", "space_group": "P4/mmm", "property": "effective masses", "method": {"name": "r²SCAN without spin–orbit coupling or phonons, as the bare bands' conductivity masses, averaged over each edge's carriers at 300 K", "program": "The DFT code and BoltzTraP2 26.3.1", "known_error": "In our tests against HSE06 with spin–orbit coupling, r²SCAN's mean masses were 8% off for the electrons of 12 semiconductors and 13% off for the holes of nine, which were mostly too light."}, "notes": ["A carrier's mass is the harmonic mean over directions.", "The distance to the next band is the least at one k-point, among the states within 0.1 eV of the edge.", "Spin–orbit coupling on its heavy atoms can change the masses markedly.", "r²SCAN puts lutetium's filled 4f level too high, so it may form the valence top here or mix into it, where a real crystal's doesn't.", "The remaining notes are on the crystal's structure and ground state.", "The gap in r²SCAN is typically 20 to 30% too narrow, by our tests."], "values": {"electron_mass_mₑ": 0.29, "electron_masses_by_direction_mₑ": {"in the ab plane": 0.27, "along c": 0.36}, "electron_density_of_states_mass_mₑ": 0.29, "effective_density_of_conduction_states_at_300_K_per_cm3": 3.9e+18, "conduction_bottom_at": "Γ", "distance_to_the_next_conduction_band_eV": 2.05, "hole_mass_mₑ": 0.85, "hole_masses_by_direction_mₑ": {"in the ab plane": 0.7, "along c": 1.5}, "hole_density_of_states_mass_mₑ": 1.5, "effective_density_of_valence_states_at_300_K_per_cm3": 4.7e+19, "valence_top_at": "R", "distance_to_the_next_valence_band_eV": 0.94}, "structure": {"cell": {"a": 3.745, "c": 8.754}, "sites": [["Lu", "1a", 0, 0, 0], ["Sb", "2h", 0.5, 0.5, 0.2765], ["O", "4i", 0, 0.5, 0.1559], ["Cl", "1b", 0, 0, 0.5]], "relaxed_in": "r²SCAN", "starting_structure": "a calculated one from the Alexandria database"}, "ground_state": {"method": "r²SCAN", "program": "dft", "energy_above_hull_meV_per_atom": 0, "magnetic_order": "none"}, "run_times": {"this_property": ["r²SCAN single point with band energies, 4 runs (8 atoms, 72 k-points): from 11 s (bands at 56 k-points) to 19 s (bands at 237 k-points) on 4 vCPUs (Intel Xeon), summing to 55 s.", "r²SCAN single point with band energies, 2 runs (8 atoms, 72 k-points, bands at 320 k-points): 6 to 9 s each on 16 vCPUs (Intel Xeon).", "BoltzTraP2, band interpolation and Boltzmann transport (8 atoms, 2 bands, 489 irreducible k-points): 20 s on 4 vCPUs (AMD EPYC).", "Together these used 9.0 vCPU-minutes."]}}